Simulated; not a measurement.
{"series": "dissociative adsorption, as the site's atoms change (reaction: PH₃(g) → PH₂* + H*; crystal: Si; face: (001)-2×1; cover of the other sites: none; site: neighbouring atoms of two dimers in one row)", "what_changes": "the site's atoms", "about": "These values are gathered from the members' own records, and the series may have further members that aren't given here. A pair of members is compared in the methods that have both. The methods disagree on it if two put it in opposite orders, each by more than any stated margin, and it's otherwise too close to tell if one is within that margin. Signs are counted likewise. A percentage is null where the mean size is within the margin. Agreement between methods doesn't show that they're right.", "quantities": [{"quantity": "the barrier from the lowest earlier minimum on the surface to the saddle, in eV", "methods_and_checks": ["Plane-wave PAW DFT on slabs in the DFT code, with no zero-point terms. A learned potential proposed the structures, r²SCAN+rVV10 converged them, and any other method is a single point on those. This sort of step missed our check against measurements. Against 3 measured activation energies of hydrides' and HCl's sticking on Si(001) and Ge(001), with zero-point terms added and the lowest of our mechanisms for each, r²SCAN+rVV10 was off by 0.33 eV on average (98% of their mean size), and too low in each. On the same structures the error was 0.26 eV (77%) in HSE06-D3(BJ), 0.21 eV (62%) in rev-vdW-DF2, 0.19 eV (57%) in RPBE. An apparent activation energy of sticking is only a rough measure of the saddle's energy from the gas. RPBE has no dispersion term, so can put a state that dispersion binds, as it does a large adsorbed molecule, far too high. The methods' agreement is therefore also counted without it."], "members": [{"member": "at neighbouring atoms of two dimers in one row (bare Ge and bare Ge)", "note": "Its own record lists a doubt.", "r²SCAN+rVV10": 0.84, "HSE06-D3(BJ)": 0.97, "rev-vdW-DF2": 0.86, "RPBE": 0.9}, {"member": "at neighbouring atoms of two dimers in one row (bare Si and bare Ge)", "note": "Its own record lists a doubt.", "r²SCAN+rVV10": 0.58, "HSE06-D3(BJ)": 0.71, "rev-vdW-DF2": 0.6, "RPBE": 0.62}, {"member": "at neighbouring atoms of two dimers in one row (bare Si and bare Si)", "note": "Its own record lists a doubt.", "r²SCAN+rVV10": 0.43, "HSE06-D3(BJ)": 0.53, "rev-vdW-DF2": 0.41, "RPBE": 0.41}], "agreement": {"margin": 0.03, "all methods but RPBE": {"on_each_member's_sign": {"agree": 3, "disagree": 0}, "on_each_pair's_order": {"agree": 3, "disagree": 0}}, "all methods": {"on_each_member's_sign": {"agree": 3, "disagree": 0}, "on_each_pair's_order": {"agree": 3, "disagree": 0}}, "HSE06-D3(BJ) against r²SCAN+rVV10": {"on_each_member's_sign": {"agree": 3, "disagree": 0}, "on_each_pair's_order": {"agree": 3, "disagree": 0}, "mean_difference": 0.12, "mean_absolute_difference_as_percent_of_the_mean_size": 19.5, "mean_absolute_difference_in_changes_between_members_as_percent_of_their_mean_size": 7.3}, "rev-vdW-DF2 against r²SCAN+rVV10": {"on_each_member's_sign": {"agree": 3, "disagree": 0}, "on_each_pair's_order": {"agree": 3, "disagree": 0}, "mean_difference": 0.00667, "mean_absolute_difference_as_percent_of_the_mean_size": 3.2, "mean_absolute_difference_in_changes_between_members_as_percent_of_their_mean_size": 9.8}, "RPBE against r²SCAN+rVV10": {"on_each_member's_sign": {"agree": 3, "disagree": 0}, "on_each_pair's_order": {"agree": 3, "disagree": 0}, "mean_difference": 0.0267, "mean_absolute_difference_as_percent_of_the_mean_size": 6.5, "mean_absolute_difference_in_changes_between_members_as_percent_of_their_mean_size": 19.5}}}, {"quantity": "the largest rise on the whole way from the reactants to the products, any desorption included, in eV", "methods_and_checks": ["Plane-wave PAW DFT on slabs in the DFT code, with no zero-point terms. A learned potential proposed the structures, r²SCAN+rVV10 converged them, and any other method is a single point on those. This sort of step missed our check against measurements. Against 3 measured activation energies of hydrides' and HCl's sticking on Si(001) and Ge(001), with zero-point terms added and the lowest of our mechanisms for each, r²SCAN+rVV10 was off by 0.33 eV on average (98% of their mean size), and too low in each. On the same structures the error was 0.26 eV (77%) in HSE06-D3(BJ), 0.21 eV (62%) in rev-vdW-DF2, 0.19 eV (57%) in RPBE. An apparent activation energy of sticking is only a rough measure of the saddle's energy from the gas. RPBE has no dispersion term, so can put a state that dispersion binds, as it does a large adsorbed molecule, far too high. The methods' agreement is therefore also counted without it."], "members": [{"member": "at neighbouring atoms of two dimers in one row (bare Ge and bare Ge)", "note": "Its own record lists a doubt.", "r²SCAN+rVV10": 0.84, "HSE06-D3(BJ)": 0.97, "rev-vdW-DF2": 0.86, "RPBE": 0.9}, {"member": "at neighbouring atoms of two dimers in one row (bare Si and bare Ge)", "note": "Its own record lists a doubt.", "r²SCAN+rVV10": 0.58, "HSE06-D3(BJ)": 0.71, "rev-vdW-DF2": 0.6, "RPBE": 0.62}, {"member": "at neighbouring atoms of two dimers in one row (bare Si and bare Si)", "note": "Its own record lists a doubt.", "r²SCAN+rVV10": 0.43, "HSE06-D3(BJ)": 0.53, "rev-vdW-DF2": 0.41, "RPBE": 0.41}], "agreement": {"margin": 0.03, "all methods but RPBE": {"on_each_member's_sign": {"agree": 3, "disagree": 0}, "on_each_pair's_order": {"agree": 3, "disagree": 0}}, "all methods": {"on_each_member's_sign": {"agree": 3, "disagree": 0}, "on_each_pair's_order": {"agree": 3, "disagree": 0}}, "HSE06-D3(BJ) against r²SCAN+rVV10": {"on_each_member's_sign": {"agree": 3, "disagree": 0}, "on_each_pair's_order": {"agree": 3, "disagree": 0}, "mean_difference": 0.12, "mean_absolute_difference_as_percent_of_the_mean_size": 19.5, "mean_absolute_difference_in_changes_between_members_as_percent_of_their_mean_size": 7.3}, "rev-vdW-DF2 against r²SCAN+rVV10": {"on_each_member's_sign": {"agree": 3, "disagree": 0}, "on_each_pair's_order": {"agree": 3, "disagree": 0}, "mean_difference": 0.00667, "mean_absolute_difference_as_percent_of_the_mean_size": 3.2, "mean_absolute_difference_in_changes_between_members_as_percent_of_their_mean_size": 9.8}, "RPBE against r²SCAN+rVV10": {"on_each_member's_sign": {"agree": 3, "disagree": 0}, "on_each_pair's_order": {"agree": 3, "disagree": 0}, "mean_difference": 0.0267, "mean_absolute_difference_as_percent_of_the_mean_size": 6.5, "mean_absolute_difference_in_changes_between_members_as_percent_of_their_mean_size": 19.5}}}, {"quantity": "the saddle's energy from the gas, in eV", "methods_and_checks": ["Plane-wave PAW DFT on slabs in the DFT code, with no zero-point terms. A learned potential proposed the structures, r²SCAN+rVV10 converged them, and any other method is a single point on those. This sort of step missed our check against measurements. Against 3 measured activation energies of hydrides' and HCl's sticking on Si(001) and Ge(001), with zero-point terms added and the lowest of our mechanisms for each, r²SCAN+rVV10 was off by 0.33 eV on average (98% of their mean size), and too low in each. On the same structures the error was 0.26 eV (77%) in HSE06-D3(BJ), 0.21 eV (62%) in rev-vdW-DF2, 0.19 eV (57%) in RPBE. An apparent activation energy of sticking is only a rough measure of the saddle's energy from the gas. RPBE has no dispersion term, so can put a state that dispersion binds, as it does a large adsorbed molecule, far too high. The methods' agreement is therefore also counted without it."], "members": [{"member": "at neighbouring atoms of two dimers in one row (bare Ge and bare Ge)", "note": "Its own record lists a doubt.", "r²SCAN+rVV10": -0.44, "HSE06-D3(BJ)": -0.45, "rev-vdW-DF2": -0.25, "RPBE": 0.21}, {"member": "at neighbouring atoms of two dimers in one row (bare Si and bare Ge)", "note": "Its own record lists a doubt.", "r²SCAN+rVV10": -0.69, "HSE06-D3(BJ)": -0.69, "rev-vdW-DF2": -0.51, "RPBE": -0.05}, {"member": "at neighbouring atoms of two dimers in one row (bare Si and bare Si)", "note": "Its own record lists a doubt.", "r²SCAN+rVV10": -0.87, "HSE06-D3(BJ)": -0.9, "rev-vdW-DF2": -0.73, "RPBE": -0.3}], "agreement": {"margin": 0.03, "all methods but RPBE": {"on_each_member's_sign": {"agree": 3, "disagree": 0}, "on_each_pair's_order": {"agree": 3, "disagree": 0}}, "all methods": {"on_each_member's_sign": {"agree": 2, "disagree": 1}, "on_each_pair's_order": {"agree": 3, "disagree": 0}}, "HSE06-D3(BJ) against r²SCAN+rVV10": {"on_each_member's_sign": {"agree": 3, "disagree": 0}, "on_each_pair's_order": {"agree": 3, "disagree": 0}, "mean_difference": -0.0133, "mean_absolute_difference_as_percent_of_the_mean_size": 2.0, "mean_absolute_difference_in_changes_between_members_as_percent_of_their_mean_size": 7.0}, "rev-vdW-DF2 against r²SCAN+rVV10": {"on_each_member's_sign": {"agree": 3, "disagree": 0}, "on_each_pair's_order": {"agree": 3, "disagree": 0}, "mean_difference": 0.17, "mean_absolute_difference_as_percent_of_the_mean_size": 25.5, "mean_absolute_difference_in_changes_between_members_as_percent_of_their_mean_size": 11.6}, "RPBE against r²SCAN+rVV10": {"on_each_member's_sign": {"agree": 2, "disagree": 1}, "on_each_pair's_order": {"agree": 3, "disagree": 0}, "mean_difference": 0.62, "mean_absolute_difference_as_percent_of_the_mean_size": 93.0, "mean_absolute_difference_in_changes_between_members_as_percent_of_their_mean_size": 18.6}}}, {"quantity": "the adsorption energy, in eV", "methods_and_checks": ["Plane-wave PAW DFT on slabs in the DFT code, with no zero-point terms. A learned potential proposed the structures, r²SCAN+rVV10 converged them, and any other method is a single point on those. This sort of step missed our check against measurements. Against 3 measured activation energies of hydrides' and HCl's sticking on Si(001) and Ge(001), with zero-point terms added and the lowest of our mechanisms for each, r²SCAN+rVV10 was off by 0.33 eV on average (98% of their mean size), and too low in each. On the same structures the error was 0.26 eV (77%) in HSE06-D3(BJ), 0.21 eV (62%) in rev-vdW-DF2, 0.19 eV (57%) in RPBE. An apparent activation energy of sticking is only a rough measure of the saddle's energy from the gas. RPBE has no dispersion term, so can put a state that dispersion binds, as it does a large adsorbed molecule, far too high. The methods' agreement is therefore also counted without it."], "members": [{"member": "at neighbouring atoms of two dimers in one row (bare Ge and bare Ge)", "note": "Its own record lists a doubt.", "r²SCAN+rVV10": -1.29, "HSE06-D3(BJ)": -1.41, "rev-vdW-DF2": -1.12, "RPBE": -0.68}, {"member": "at neighbouring atoms of two dimers in one row (bare Si and bare Ge)", "note": "Its own record lists a doubt.", "r²SCAN+rVV10": -1.27, "HSE06-D3(BJ)": -1.4, "rev-vdW-DF2": -1.1, "RPBE": -0.67}, {"member": "at neighbouring atoms of two dimers in one row (bare Si and bare Si)", "note": "Its own record lists a doubt.", "r²SCAN+rVV10": -1.3, "HSE06-D3(BJ)": -1.42, "rev-vdW-DF2": -1.14, "RPBE": -0.71}], "agreement": {"margin": 0.03, "all methods but RPBE": {"on_each_member's_sign": {"agree": 3, "disagree": 0}, "on_each_pair's_order": {"agree": 0, "disagree": 0, "too_close_to_tell": 3}}, "all methods": {"on_each_member's_sign": {"agree": 3, "disagree": 0}, "on_each_pair's_order": {"agree": 0, "disagree": 0, "too_close_to_tell": 3}}, "HSE06-D3(BJ) against r²SCAN+rVV10": {"on_each_member's_sign": {"agree": 3, "disagree": 0}, "on_each_pair's_order": {"agree": 0, "disagree": 0, "too_close_to_tell": 3}, "mean_difference": -0.123, "mean_absolute_difference_as_percent_of_the_mean_size": 9.6, "mean_absolute_difference_in_changes_between_members_as_percent_of_their_mean_size": null}, "rev-vdW-DF2 against r²SCAN+rVV10": {"on_each_member's_sign": {"agree": 3, "disagree": 0}, "on_each_pair's_order": {"agree": 0, "disagree": 0, "too_close_to_tell": 3}, "mean_difference": 0.167, "mean_absolute_difference_as_percent_of_the_mean_size": 13.0, "mean_absolute_difference_in_changes_between_members_as_percent_of_their_mean_size": null}, "RPBE against r²SCAN+rVV10": {"on_each_member's_sign": {"agree": 3, "disagree": 0}, "on_each_pair's_order": {"agree": 0, "disagree": 0, "too_close_to_tell": 3}, "mean_difference": 0.6, "mean_absolute_difference_as_percent_of_the_mean_size": 46.6, "mean_absolute_difference_in_changes_between_members_as_percent_of_their_mean_size": null}}}, {"quantity": "the reaction energy, in eV", "methods_and_checks": ["Plane-wave PAW DFT on slabs in the DFT code, with no zero-point terms. A learned potential proposed the structures, r²SCAN+rVV10 converged them, and any other method is a single point on those. This sort of step missed our check against measurements. Against 3 measured activation energies of hydrides' and HCl's sticking on Si(001) and Ge(001), with zero-point terms added and the lowest of our mechanisms for each, r²SCAN+rVV10 was off by 0.33 eV on average (98% of their mean size), and too low in each. On the same structures the error was 0.26 eV (77%) in HSE06-D3(BJ), 0.21 eV (62%) in rev-vdW-DF2, 0.19 eV (57%) in RPBE. An apparent activation energy of sticking is only a rough measure of the saddle's energy from the gas. RPBE has no dispersion term, so can put a state that dispersion binds, as it does a large adsorbed molecule, far too high. The methods' agreement is therefore also counted without it."], "members": [{"member": "at neighbouring atoms of two dimers in one row (bare Ge and bare Ge)", "note": "Its own record lists a doubt.", "r²SCAN+rVV10": -1.53, "HSE06-D3(BJ)": -1.54, "rev-vdW-DF2": -1.04, "RPBE": -0.65}, {"member": "at neighbouring atoms of two dimers in one row (bare Si and bare Ge)", "note": "Its own record lists a doubt.", "r²SCAN+rVV10": -1.81, "HSE06-D3(BJ)": -1.81, "rev-vdW-DF2": -1.33, "RPBE": -0.94}, {"member": "at neighbouring atoms of two dimers in one row (bare Si and bare Si)", "note": "Its own record lists a doubt.", "r²SCAN+rVV10": -2.26, "HSE06-D3(BJ)": -2.24, "rev-vdW-DF2": -1.84, "RPBE": -1.46}], "agreement": {"margin": 0.03, "all methods but RPBE": {"on_each_member's_sign": {"agree": 3, "disagree": 0}, "on_each_pair's_order": {"agree": 3, "disagree": 0}}, "all methods": {"on_each_member's_sign": {"agree": 3, "disagree": 0}, "on_each_pair's_order": {"agree": 3, "disagree": 0}}, "HSE06-D3(BJ) against r²SCAN+rVV10": {"on_each_member's_sign": {"agree": 3, "disagree": 0}, "on_each_pair's_order": {"agree": 3, "disagree": 0}, "mean_difference": 0.00333, "mean_absolute_difference_as_percent_of_the_mean_size": 0.5, "mean_absolute_difference_in_changes_between_members_as_percent_of_their_mean_size": 4.1}, "rev-vdW-DF2 against r²SCAN+rVV10": {"on_each_member's_sign": {"agree": 3, "disagree": 0}, "on_each_pair's_order": {"agree": 3, "disagree": 0}, "mean_difference": 0.463, "mean_absolute_difference_as_percent_of_the_mean_size": 24.8, "mean_absolute_difference_in_changes_between_members_as_percent_of_their_mean_size": 9.6}, "RPBE against r²SCAN+rVV10": {"on_each_member's_sign": {"agree": 3, "disagree": 0}, "on_each_pair's_order": {"agree": 3, "disagree": 0}, "mean_difference": 0.85, "mean_absolute_difference_as_percent_of_the_mean_size": 45.5, "mean_absolute_difference_in_changes_between_members_as_percent_of_their_mean_size": 11.0}}}]}